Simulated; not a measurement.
{"formula": "Ca2PdAg6", "space_group": "C2/m", "property": "electric field gradients and quadrupole couplings", "method": {"name": "r²SCAN", "program": "our DFT code", "known_error": "In our tests on 74 crystals, 83 quadrupole couplings of various elements lay typically 10% from the measured ones, and within 25% four times in five, though small ones can be far off."}, "notes": ["The gradients are for atoms at rest. Vzz is the tensor's principal value of largest size. A coupling is the size of eQVzz/h, for the isotope's tabulated quadrupole moment Q (Stone, IAEA, INDC(NDS)-0833, 2021). A site's number counts its element's sites in the structure's order.", "The gradient at Pd is what is left of large parts that cancel. In our repeats of gradients over 0.3 × 10²¹ V/m² that passed our other checks, our DFT code's and VASP's sizes differed by over a quarter at 3 of 36 sites of Pd and 12 of 55 of Pt."], "caution": "Some of these results are doubtful; see the notes after them.", "structure": {"cell": {"a": 14.344, "b": 4.741, "c": 5.429, "beta": 101.46}, "sites": [["Ca", "4i", 0.4203, 0, 0.1951], ["Pd", "2a", 0, 0, 0], ["Ag", "4i", 0.0968, 0, 0.4742], ["Ag", "4i", 0.2006, 0, 0.0651], ["Ag", "4i", 0.296, 0, 0.6324]], "relaxed_in": "r²SCAN", "starting_structure": "a calculated one from the Alexandria database"}, "values": {"sites": {"Ca": {"Vzz_1e21_V_per_m2": -2.41, "asymmetry": 0.28, "Vzz_axis": "along b", "isotope": "43Ca", "quadrupole_coupling_size_MHz": 2.38, "highest_NQR_line_MHz": 0.505}, "Pd": {"Vzz_1e21_V_per_m2": 15.4, "asymmetry": 0.62, "isotope": "105Pd", "quadrupole_coupling_size_MHz": 247, "highest_NQR_line_MHz": 69.4}, "Ag1": {"Vzz_1e21_V_per_m2": 7.22, "asymmetry": 0.46}, "Ag2": {"Vzz_1e21_V_per_m2": -4.18, "asymmetry": 0.67}, "Ag3": {"Vzz_1e21_V_per_m2": -2.53, "asymmetry": 0.99}}}, "ground_state": {"method": "r²SCAN", "program": "our DFT code", "energy_above_hull_meV_per_atom": 89, "magnetic_order": "none"}, "notes_on_the_results": {"notes": ["At Pd, Ag1, Ag2 and Ag3, a coarser mesh of k-points may change the gradient by up to a quarter, or by 0.04 × 10²¹ V/m² where it is small.", "Where the asymmetry is near 1, Vzz's sign and axis say little."]}, "run_times": {"this_property": ["Our DFT code, r²SCAN single point with electric field gradients, 2 runs (9 atoms): 15 s (1,200 k-points) and 40 s (2,400 k-points) on 16 vCPUs (AMD EPYC)."]}}